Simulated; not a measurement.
{"formula": "Sr3IrO6", "space_group": "R-3", "property": "surface energy and band edges", "of": {"face": "(1 0 -1 1)", "terminations": ["O, with Sr at 0.18 Å beneath it as cut", "SrO2, with Ir at 0.44 Å beneath it as cut"]}, "method": {"name": "r²SCAN on a slab", "program": "dft"}, "notes": ["The cut breaks 12.9 Sr–O (2.45 to 2.57 Å) and 2.1 Ir–O (1.95 Å) bonds per nm², for the two new faces together.", "The slab's two sides differ, so its energy and stress are their means, and any pair of numbers is in the order of the terminations.", "The slab is bare and stoichiometric. A learned potential (PET-OMat) chose its cut.", "The values leave out spin–orbit coupling.", "The remaining notes are on the crystal's structure and ground state.", "With spin–orbit coupling a gap in r²SCAN is usually too narrow, so it needn't be nearer the real one than the gap without.", "The magnetic orders were compared without spin–orbit coupling, which is strong on Ir, and can change which is lowest.", "r²SCAN can choose the wrong magnetic order, or give one to a crystal that really has none."], "caution": "Some of these results are doubtful; see the notes after them.", "values": {"mean_surface_energy_J_per_m2": null, "ionisation_energy_eV": null, "electron_affinity_eV": null}, "structure": {"cell": {"a": 9.841, "c": 11.389}, "sites": [["Sr", "18f", 0.0409, 0.27, 0.2039], ["Ir", "3a", 0, 0, 0], ["Ir", "3b", 0, 0, 0.5], ["O", "18f", 0.0261, 0.1724, 0.9014], ["O", "18f", 0.0255, 0.1768, 0.4059]], "relaxed_in": "r²SCAN", "starting_structure": "a calculated one from the Alexandria database", "slab": {"atoms": 60, "thickness_A": 20.5, "surface_cell": {"a": 6.83, "b": 6.83, "gamma": 92.1}}}, "ground_state": {"method": "r²SCAN", "program": "dft", "energy_above_hull_meV_per_atom": 38, "magnetic_order": "ferrimagnetic"}, "notes_on_the_results": {"notes": ["Those differ slightly, which adds to the error of any difference between the runs, and can by itself fail a check.", "As cut, the slab has an electric field inside, from a polar cut or from charge that passes between its sides, and it wasn't relaxed. Another termination of this face needn't have one. Such a field tilts a slab's levels, and makes its energy depend on its thickness. So its figures are unreliable, and none is given as a value.", "The remaining notes are on the crystal's structure and ground state.", "The crystal lies 38 meV per atom above another structure of this formula, one built by analogy with a form of Sr₃WO₆, in space group P1.", "Its opposed Ir moments are equal, as in an antiferromagnet, and it counts as ferrimagnetic only because no symmetry relates their sites.", "Without a U, the gap in r²SCAN of a compound with moments on an open d shell can be several times too narrow."], "on_the_method": {"known_error": "None applies, since it gives no value."}}, "run_times": {"this_property": ["The learned potential PET-OMat, first guess at the structure, which DFT may not use (20 atoms): 10 s on 4 vCPUs (AMD EPYC).", "The learned potential PET-OMat, screening and relaxations of candidate slabs, 4 runs: from 1.7 min (at most 96 atoms, 1 face) to 5.6 min (at most 96 atoms, 12 faces) on 16 vCPUs (AMD EPYC), summing to 17 min.", "r²SCAN relaxation in a fixed cell, 6 runs (spin-polarised, cell with vacuum): from 1.7 min (60 atoms, 12 k-points, 5 steps) to 6.8 min (120 atoms, 8 k-points, 6 steps) on 16 vCPUs (AMD EPYC), summing to 22 min.", "r²SCAN single point, 22 runs (spin-polarised): from 11 s (20 atoms, 5×5×5 k-mesh) to 16 min (100 atoms, 48 k-points, cell with vacuum) on 16 vCPUs (AMD EPYC), summing to 78 min.", "r²SCAN single point with band energies, 4 runs (spin-polarised): from 8 s (20 atoms, 54 k-points, bands at 1 k-point) to 8.1 min (120 atoms, 15 k-points, bands at 17 k-points, cell with vacuum) on 16 vCPUs (AMD EPYC), summing to 19 min.", "r²SCAN single point with band energies (20 atoms, 3×3×3 k-mesh, bands at 1 k-point, spin-polarised): 12 s on 4 vCPUs (AMD EPYC).", "HSE06 single point with band energies (20 atoms, 3×3×3 k-mesh, bands at 3 k-points, spin-polarised): 40 s on 16 vCPUs (AMD EPYC).", "HSE06 single point, 3 runs (6 k-points, spin-polarised, cell with vacuum): from 5.1 min (60 atoms) to 22 min (80 atoms) on 16 vCPUs (AMD EPYC), summing to 35 min.", "r²SCAN relaxation in a fixed cell, with its SCF unconverged (80 atoms, 8 k-points, spin-polarised, cell with vacuum, 5 steps): 39 min on 16 vCPUs (AMD EPYC).", "r²SCAN relaxation in a fixed cell (80 atoms, 8 k-points, spin-polarised, cell with vacuum, 18 steps): 3.7 h on 32 vCPUs (AMD EPYC).", "Together these used 176 vCPU-hours.", "These runs were for 6 cuts of its faces together."]}}